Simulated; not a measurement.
{"series": "on bare cubic TaN(100), distorted: AlMe₃ monomer loses one Me after another, the first as it arrives from the gas", "what_changes": "the number of ligands already lost", "about": "These values are gathered from the members' own records, and the series may have further members that aren't given here. A pair of members is compared in the methods that have both. The methods disagree on it if two put it in opposite orders, each by more than any stated margin, and it's otherwise too close to tell if one is within that margin. Signs are counted likewise. A percentage is null where the mean size is within the margin. Agreement between methods doesn't show that they're right.", "quantities": [{"quantity": "the reaction energy, in eV", "methods_and_checks": [{"for": ["0"], "about": "Plane-wave PAW DFT on slabs in the DFT code, with no zero-point terms. A learned potential proposed the structures, r²SCAN+rVV10 converged them, and any other method is a single point on those. This sort of step missed our check against measurements. Against 10 barriers from the gas to the dissociation of H₂, CH₄ and NH₃ on elemental metals, derived from experiments, r²SCAN+rVV10 was off by 0.34 eV on average (55% of their mean size), and too low in 9. Of 24 differences over 0.3 eV between those cases, r²SCAN+rVV10 had the right sign in 24, and was off by 0.26 eV (35%) on average. Most of the references are for a rigid face, where ours relaxes. That of H₂ on Ru is on the way in from the gas, where ours is a later saddle. No precursor was checked. RPBE has no dispersion term, so can put a state that dispersion binds, as it does a large adsorbed molecule, far too high. The methods' agreement is therefore also counted without it."}, {"for": ["1"], "about": "Plane-wave PAW DFT on slabs in the DFT code, with no zero-point terms. A learned potential proposed the structures, r²SCAN+rVV10 converged them, and any other method is a single point on those. This sort of step hasn't been checked against measurements. Where 17 of our saddles' energies from the gas were set against experiments, mostly for small molecules on silicon and metals, r²SCAN+rVV10 was off by 0.38 eV on average (70% of their mean size), and too low in 16. On the same structures the error was 0.30 eV (55%) in rev-vdW-DF2, 0.28 eV (51%) in RPBE. RPBE has no dispersion term, so can put a state that dispersion binds, as it does a large adsorbed molecule, far too high. The methods' agreement is therefore also counted without it."}], "members": [{"member": "0", "note": "Its own record lists a doubt. The program warned of one of its states in RPBE.", "r²SCAN+rVV10": -2.33, "rev-vdW-DF2": -1.81, "RPBE": -0.53}, {"member": "1", "note": "Its own record lists a doubt.", "r²SCAN+rVV10": -0.03, "rev-vdW-DF2": -0.15, "RPBE": 0.1}], "agreement": {"margin": 0.03, "all methods but RPBE": {"on_each_member's_sign": {"agree": 1, "disagree": 0, "too_close_to_tell": 1}, "on_each_pair's_order": {"agree": 1, "disagree": 0}}, "all methods": {"on_each_member's_sign": {"agree": 1, "disagree": 1}, "on_each_pair's_order": {"agree": 1, "disagree": 0}}, "rev-vdW-DF2 against r²SCAN+rVV10": {"on_each_member's_sign": {"agree": 1, "disagree": 0, "too_close_to_tell": 1}, "on_each_pair's_order": {"agree": 1, "disagree": 0}, "mean_difference": 0.2, "mean_absolute_difference_as_percent_of_the_mean_size": 27.1, "mean_absolute_difference_in_changes_between_members_as_percent_of_their_mean_size": 27.8}, "RPBE against r²SCAN+rVV10": {"on_each_member's_sign": {"agree": 1, "disagree": 0, "too_close_to_tell": 1}, "on_each_pair's_order": {"agree": 1, "disagree": 0}, "mean_difference": 0.965, "mean_absolute_difference_as_percent_of_the_mean_size": 81.8, "mean_absolute_difference_in_changes_between_members_as_percent_of_their_mean_size": 72.6}}}]}